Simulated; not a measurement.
{"formula": "Ni2FeV3(PO4)6", "space_group": "P1", "property": "relaxed structure and formation energy", "method": {"name": "r²SCAN+U (U = 2.4 eV on Ni, 2.5 eV on Fe and 1 eV on V)", "program": "dft", "known_error": "On oxides and halides with a U in our tests, it missed measured formation enthalpies by 0.03 eV per atom and volumes by 1% on average. Its competing phases and elements may have used any of our builds. Put on one zero, their energies agreed within 0.13 meV per atom in nine of ten, but about one magnetic run in fifty ended in another state."}, "notes": ["A learned potential took the relaxation's first steps, and DFT finished it. No distortion of lower symmetry was looked for, except any that an order of spins or orbitals brings, so the crystal may be unstable against one.", "The hull is built from a list of measured and predicted phases of these elements, in the same method. Most of those were relaxed by a learned potential and then loosely by DFT, which in a few left the potential's cell as it was.", "The energies of the metals with a U, and of O₂, F₂ and Cl₂, each have a shift that is fitted to measured formation enthalpies.", "A label such as Ni1 counts that element's sites, in the structure's order.", "The formation energy is relative to Ni's fitted energy, Fe's fitted energy, V's fitted energy, black P (measured enthalpies usually start from red P or else from white P, which lies higher) and O₂'s fitted energy.", "Our list of phases has no other structure of this formula, so none was compared.", "The relaxed crystal is itself among the listed phases, one from the Materials Project.", "Its gap is called direct or indirect in the zone of the magnetic cell, which is twice as large as the crystal's primitive cell and folds its bands.", "In our tests on oxides, the gap in r²SCAN with a U missed measured ones by 0.5 eV on average, and was about as often too wide as too narrow.", "r²SCAN+U can choose the wrong magnetic order, or give one to a crystal that really has none.", "With a U, an order of the d orbitals can distort a crystal far more than it really does."], "caution": "Some of these results are doubtful; see the notes after them.", "structure": {"cell": {"a": 8.345, "b": 8.359, "c": 8.379, "alpha": 61.15, "beta": 61.3, "gamma": 61.3}, "sites": [["Ni", "1a", 0, 0, 0], ["Ni", "1a", 0.4999, 0.4993, 0.4985], ["Fe", "1a", 0.1422, 0.1422, 0.1419], ["V", "1a", 0.3568, 0.3562, 0.355], ["V", "1a", 0.644, 0.6434, 0.6413], ["V", "1a", 0.8574, 0.8605, 0.8593], ["P", "1a", 0.0438, 0.7489, 0.4542], ["P", "1a", 0.2503, 0.5436, 0.9539], ["P", "1a", 0.4552, 0.0433, 0.7488], ["P", "1a", 0.544, 0.9555, 0.2502], ["P", "1a", 0.7496, 0.4559, 0.0422], ["P", "1a", 0.9549, 0.2499, 0.5424], ["O", "1a", 0.0076, 0.8101, 0.6126], ["O", "1a", 0.0518, 0.9068, 0.2567], ["O", "1a", 0.0924, 0.7417, 0.9451], ["O", "1a", 0.1159, 0.3222, 0.4947], ["O", "1a", 0.1848, 0.387, 0.9891], ["O", "1a", 0.2438, 0.5857, 0.4344], ["O", "1a", 0.2579, 0.0513, 0.9062], ["O", "1a", 0.3225, 0.4947, 0.115], ["O", "1a", 0.3872, 0.9917, 0.1842], ["O", "1a", 0.4136, 0.5616, 0.7553], ["O", "1a", 0.4384, 0.2426, 0.5853], ["O", "1a", 0.4949, 0.1164, 0.3231], ["O", "1a", 0.5043, 0.8832, 0.6751], ["O", "1a", 0.5604, 0.7563, 0.4135], ["O", "1a", 0.5864, 0.4371, 0.2416], ["O", "1a", 0.6123, 0.0076, 0.8146], ["O", "1a", 0.6759, 0.5046, 0.8821], ["O", "1a", 0.7422, 0.9467, 0.0942], ["O", "1a", 0.7556, 0.4124, 0.5606], ["O", "1a", 0.8124, 0.6141, 0.0084], ["O", "1a", 0.8829, 0.675, 0.5013], ["O", "1a", 0.9071, 0.2582, 0.0509], ["O", "1a", 0.9458, 0.0917, 0.7408], ["O", "1a", 0.9906, 0.1843, 0.3863]], "relaxed_in": "r²SCAN+U (U = 2.4 eV on Ni, 2.5 eV on Fe and 1 eV on V)", "before_relaxation": {"source": "a calculated one from the Materials Project", "space_group": "R3", "cell": {"a": 8.611, "c": 20.52}, "sites": [["Ni", "3a", 0, 0, 0], ["Ni", "3a", 0, 0, 0.4996], ["Fe", "3a", 0, 0, 0.1427], ["V", "3a", 0, 0, 0.3568], ["V", "3a", 0, 0, 0.6421], ["V", "3a", 0, 0, 0.8572], ["P", "9b", 0.0008, 0.7058, 0.7487], ["P", "9b", 0.0391, 0.3721, 0.9158], ["O", "9b", 0.0044, 0.1963, 0.3111], ["O", "9b", 0.0044, 0.8072, 0.8106], ["O", "9b", 0.0153, 0.181, 0.9242], ["O", "9b", 0.0164, 0.8352, 0.4231], ["O", "9b", 0.1376, 0.4667, 0.8542], ["O", "9b", 0.1455, 0.6772, 0.3539], ["O", "9b", 0.168, 0.4866, 0.2426], ["O", "9b", 0.1678, 0.6851, 0.7396]]}}, "values": {"formation_energy_eV_per_atom": -2.32, "energy_above_hull_meV_per_atom": 17, "band_gap_eV": 0.42, "gap_is_direct": true, "least_direct_gap_eV": 0.42, "density_g_per_cm3": 3.5, "volume_Å3_per_atom": 11.8, "magnetic_order": "antiferromagnetic", "kind_of_order_is_decided_in_this_method": false, "net_moment_μB_per_formula_unit": 0.0, "dimensions_of_bonding": 3, "is_polar": true, "nearest_neighbours_Å": {"P–O": 1.5, "V–O": 1.84, "Fe–O": 1.92, "Ni–O": 2.09}, "neighbours": {"Ni1": "6 O (2 at 2.09, 2 at 2.10 and 2 at 2.12 Å) [NiO₆ octahedron, angles 75 to 104°]", "Ni2": "6 O (3 at 2.14, 1 at 2.15 and 2 at 2.16 Å)", "Fe": "6 O (3 at 1.92, 2 at 2.07 and 1 at 2.08 Å) [FeO₆ octahedron, angles 78 to 99°]", "V1 and V2": "6 O at 1.84 to 1.99 Å [VO₆ octahedron, angles 79 to 99°]", "V3": "6 O at 1.93 to 2.05 Å [VO₆ octahedron, angles 79 to 98°]", "P1, P2, P3, P4, P5 and P6": "4 O at 1.50 to 1.56 Å", "O1, O4, O8, O12, O13, O16, O17, O20 and O21": "1 P at 1.50 to 1.55 Å and 1 V at 1.84 to 1.97 Å (P–O–V 153 to 155°)", "O2, O7 and O22": "1 P at 1.53 Å, 1 Fe at 2.07 to 2.08 Å and 1 Ni at 2.09 to 2.10 Å", "O3, O6, O10, O11, O14, O15, O18, O19 and O23": "1 P at 1.53 to 1.56 Å, 1 V at 1.98 to 2.05 Å and 1 Ni at 2.10 to 2.16 Å", "O5, O9 and O24": "1 P at 1.50 Å and 1 Fe at 1.92 Å (P–O–Fe 151 to 152°)"}, "shortest_distances_of_other_pairs_Å": {"Ni–V": 2.86, "Ni–Fe": 2.88}, "lowest_mixture_of_other_formulas": [{"formula": "Ni(VO)2(PO4)2", "space_group": "P2_1/c", "share_of_atoms": 0.37, "formation_energy_eV_per_atom": -2.372, "structure_is_from": "the Materials Project"}, {"formula": "Fe3(P2O7)2", "space_group": "Pnma", "share_of_atoms": 0.194, "formation_energy_eV_per_atom": -2.247, "structure_is_from": "the Materials Project"}, {"formula": "Ni2P2O7", "space_group": "P2_1/c", "share_of_atoms": 0.17, "formation_energy_eV_per_atom": -2.1, "structure_is_from": "the Materials Project"}, {"formula": "VP2O7", "space_group": "P-1", "share_of_atoms": 0.154, "formation_energy_eV_per_atom": -2.462, "structure_is_from": "Alexandria"}, {"formula": "VPO4", "space_group": "Cmcm", "share_of_atoms": 0.111, "formation_energy_eV_per_atom": -2.574, "structure_is_from": "the Materials Project"}], "energy_above_that_mixture_meV_per_atom": 17}, "notes_on_the_results": {"notes": ["The crystal's structure is within 0.1 Å of space group R3.", "The crystal's relaxation began in space group R3 with 36 atoms in the primitive cell, and didn't keep that symmetry.", "Through its 6 O, Ni1 shares faces with 1 Fe and 1 V, and corners with 6 P. Through its 6 O, Ni2 shares faces with 2 V, and corners with 6 P. Through its 6 O, Fe shares a face with 1 Ni, and corners with 6 P. Through its 6 O, each V shares a face with 1 Ni, and corners with 6 P. Through its 4 O, each P shares corners with 2 Ni, 1 Fe and 3 V.", "The magnetic order is undecided, since the lowest states are too close to rank with confidence.", "Occupations of the d shells' natural orbitals, out of 1 for each spin, with U = 2.5 eV on Fe and 2.4 eV on Ni and 1 eV on V: Ni1, majority 1.00 × 5 and minority 1.00 × 2, 0.99, 0.11 × 2; Ni2, majority 1.00 × 5 and minority 1.00 × 2, 0.99, 0.11, 0.10; Fe, majority 1.00, 0.99 × 4 and minority 0.21 × 2, 0.10 × 2, 0.08; V1, majority 0.98, 0.31, 0.30, 0.24, 0.23 and minority 0.27 × 2, 0.18 × 2, 0.11. Other sites are left out.", "The electrons with a U may settle in several states, and this is the lowest that a search found in this cell. The orbitals with a U have less symmetry than the starting structure, and the atoms were free to follow."]}, "run_times": {"relaxation_and_ground_state": ["The learned potential PET-OMat, first guess at the structure, which DFT may not use (36 atoms): 12 s on 4 vCPUs (AMD EPYC).", "r²SCAN+U single point (36 atoms, 3×3×3 k-mesh, spin-polarised): 37 s on 16 vCPUs (AMD EPYC).", "r²SCAN+U search for the lowest filling of the orbitals, 2 runs (36 atoms, spin-polarised, light settings): 7.7 min (8 k-points) and 28 min (9 k-points) on 4 vCPUs (AMD EPYC).", "r²SCAN+U search for the lowest filling of the orbitals (72 atoms, 4 k-points, spin-polarised, light settings): 73 s on 16 vCPUs (AMD EPYC).", "r²SCAN+U single point, 89 runs: from 28 s (36 atoms, 3×3×3 k-mesh, spin-polarised) to 6.3 min (72 atoms, 72 k-points, spin-polarised) on 16 vCPUs (AMD EPYC), summing to 1.7 h.", "r²SCAN+U relaxation, 8 runs (spin-polarised): from 2.1 min (36 atoms, 5×5×5 k-mesh, 2 steps) to 12 min (36 atoms, 98 k-points, 17 steps) on 16 vCPUs (AMD EPYC), summing to 40 min.", "r²SCAN+U single point with band energies, 2 runs (72 atoms, 72 k-points, spin-polarised): 4.9 min (bands at 31 k-points) and 8.9 min (bands at 126 k-points) on 16 vCPUs (AMD EPYC).", "Together these used 44 vCPU-hours."]}}